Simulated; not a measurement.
{"formula": "Y3Ru2Sn7", "space_group": "Cmmm", "property": "Mössbauer parameters", "of": {"nucleus": "119Sn"}, "method": {"name": "r²SCAN", "program": "dft", "known_error": "In our tests its isomer shifts missed 27 measured ones by 0.12 mm/s on average, and its splittings were typically a quarter off, and too large for tin(II)."}, "notes": ["The parameters are for atoms at rest. Velocities are for the γ ray of 23.87 keV. The splitting has the sign of eQVzz, for the excited level's tabulated quadrupole moment Q of −132 mb (Stone, IAEA, INDC(NDS)-0833, 2021). A site's number counts its element's sites in the structure's order.", "The isomer shift is against CaSnO₃ or SnO₂, from the density at the nucleus by a straight line that is fitted to the measured shifts of 27 sites. How well it ranks similar crystals hasn't been tested.", "Spin–orbit coupling is left out, which can move the gradients at and beside Sn. In our tests it moved some heavy elements' by next to nothing, and Bi's in Bi₂Se₃ by over half.", "Where the asymmetry is near 1, the signs and Vzz's axis say little."], "values": {"sites": {"Sn1": {"isomer_shift_mm_per_s": 2.21, "quadrupole_splitting_mm_per_s": -0.77, "Vzz_1e21_V_per_m2": 9.18, "asymmetry": 0.26, "Vzz_axis": "along b"}, "Sn2": {"isomer_shift_mm_per_s": 1.87, "quadrupole_splitting_mm_per_s": -1.41, "Vzz_1e21_V_per_m2": 15.0, "asymmetry": 0.91, "Vzz_axis": "along a"}, "Sn3": {"isomer_shift_mm_per_s": 1.94, "quadrupole_splitting_mm_per_s": -2.02, "Vzz_1e21_V_per_m2": 22.4, "asymmetry": 0.74, "Vzz_axis": "along c"}, "Sn4": {"isomer_shift_mm_per_s": 2.04, "quadrupole_splitting_mm_per_s": -2.65, "Vzz_1e21_V_per_m2": 30.9, "asymmetry": 0.45, "Vzz_axis": "along a"}}, "mean_isomer_shift_mm_per_s": 1.99}, "structure": {"cell": {"a": 4.704, "b": 27.452, "c": 4.514}, "sites": [["Y", "2a", 0, 0, 0], ["Y", "4j", 0, 0.3178, 0.5], ["Ru", "4i", 0, 0.1281, 0], ["Sn", "2c", 0.5, 0, 0.5], ["Sn", "4i", 0, 0.2204, 0], ["Sn", "4i", 0, 0.4116, 0], ["Sn", "4j", 0, 0.0846, 0.5]], "relaxed_in": "r²SCAN", "starting_structure": "a calculated one from the Alexandria database"}, "ground_state": {"method": "r²SCAN", "program": "dft", "energy_above_hull_meV_per_atom": 95, "magnetic_order": "none"}, "notes_on_the_results": {"notes": ["By Löwdin's projections, Sn2's valence shell holds 1.37 s and 2.95 p electrons, of which the p orbital along the axis of Vzz holds 0.86 electrons, and the two across it 1.05 each on average; Sn3's valence shell holds 1.38 s and 2.70 p electrons, of which the p orbital along the axis of Vzz holds 0.78 electrons, and the two across it 0.96 each on average; Sn4's valence shell holds 1.39 s and 2.63 p electrons, of which the p orbital along the axis of Vzz holds 0.70 electrons, and the two across it 0.96 each on average. These counts move charge from anions to cations, so they compare only between sites with like neighbours, and to about 0.03 electron. In our tests such counts followed large changes of a gradient, but not always those of about 10%. In a few test crystals an s electron was worth about +3.6 mm/s of shift, and a p electron −0.4."]}, "run_times": {"this_property": ["r²SCAN single point with electric field gradients, 2 runs (12 atoms): 13 s (324 k-points) and 28 s (630 k-points) on 16 vCPUs (Intel Xeon).", "r²SCAN single point (12 atoms, 324 k-points): 19 s on 16 vCPUs (Intel Xeon).", "Together these used 16 vCPU-minutes."]}}